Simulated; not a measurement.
{"material": "amorphous La₉₀Hf₁₀ oxide", "family": "amorphous high-κ oxides", "design": {"base": "La", "second": "Hf", "second_percent": 10, "third": null, "third_percent": 0, "fourth": null, "fourth_percent": 0, "nitrogen": 0}, "nominal_atomic_percent": {"Hf": 3.92, "La": 35.29, "O": 60.78}, "method": "One cell of this glass, which learned potentials quenched from the melt and DFT then relaxed. One cell's values scatter about the glass's. Springs kept the hot anions from pairing. So fast a quench leaves more disorder than a real glass has, and the composition may really crystallise or unmix. VASP then calculated the cells in r²SCAN+rVV10 at one k-point, without spin. A cell counts as relaxed if no force is over 0.15 eV/Å. A learned potential proposes how the ions follow a strain or a field, and directions in which it slides are pinned. That can leave one cell's modulus a fifth too high. The moduli are Voigt's averages, an upper bound. Neighbours are counted within 1.32 times the cation's usual distance to its three nearest anions, and their means are over the cations. The mean bond length averages each kind of bond's median. The formation energy is from the elements' crystals and molecules, whose runs had their own cutoff and k-meshes, with no correction. The electrons' responses are plain r²SCAN's. The spectrum is of independent electrons on a finer mesh, with the empty bands raised by HSE06's shift. Tauc's line is fitted where α is 30,000 to 200,000 per cm, and no gap is given where it ends well below the cells' lowest transitions. The index is at 633 nm, from ε∞ in a finite field, with that spectrum's dispersion.", "check_against_measurements": {"summary": "Against measurements on dense films and bulk glasses of oxides and oxynitrides, this method's mean error, and its root-mean-square error in a change, were: density 1% low and 5% (45 cases); Young's modulus 18% low and 21% (29 cases); index 1% high and 3% (34 cases); dielectric constant κ 3% low and 37% (76 cases); Tauc gap 13% low and 23% (31 cases, and 1 with no value). Over amorphous materials of all sorts, they were 1% high and 2% for 50 bond lengths, and 1% high and 13% for 53 coordination numbers. No formation energy or thermal conductivity was compared.", "properties": {"density": {"bar": "met", "least_change_taken_as_resolved": "12%"}, "Young's modulus": {"bar": "missed, with an error in a change of 21% (23% among films), against a bar of 11% and 64% for predicting no change", "least_change_taken_as_resolved": "26%"}, "refractive index": {"bar": "missed, with an error in a change of 4.1% among films, against a bar of 3.5% and 19% for predicting no change", "least_change_taken_as_resolved": "7%"}, "dielectric constant κ": {"bar": "missed, with an error in a change of 37% (45% among films), against a bar of 15% and 90% for predicting no change", "least_change_taken_as_resolved": "57%"}, "Tauc gap": {"bar": "missed, with an error in a change of 23%, against a bar of 9% and 39% for predicting no change", "least_change_taken_as_resolved": "26%"}, "mean bond length": {"bar": "missed, with an error in a change of 2.7% among films, against a bar of 2% and 22% for predicting no change", "least_change_taken_as_resolved": "4%"}, "mean coordination number": {"bar": "missed, with an error in a change of 13% (15% among films), against a bar of 10% and 69% for predicting no change", "least_change_taken_as_resolved": "17%"}}}, "known_limit": "In the comparison with measurements, five of nine films with much La or Zr had a calculated κ of 1.6 to 1.8 times the measured one, though two of LaLuO₃ had a third too little. So a rise in κ that comes from adding either may not be real.", "atoms_in_the_cell": {"Hf": 4, "La": 36, "O": 62}, "density_g_per_cm3": 6.542, "youngs_modulus_gpa": 75.919, "mean_coordination": 6.325, "mean_bond_length_angstrom": 2.424, "formation_energy_ev_per_atom": -3.668, "static_dielectric_constant": 29.167, "refractive_index": 2.092, "tauc_gap_ev": 5.014, "bulk_modulus_gpa": 65.152, "shear_modulus_gpa": 29.07, "electronic_dielectric_constant": 4.235, "hse06_gap_between_levels_at_gamma_ev": 4.709, "failures": [], "structure_from_the_learned_potential": {"cubic_cell_side_angstrom": 11.929, "positions_angstrom": {"Hf": [[3.263, 8.035, 11.579], [9.251, 5.372, 10.188], [8.293, 8.176, 9.773], [11.127, 10.614, 4.732]], "La": [[8.9, 9.293, 1.027], [3.411, 5.106, 1.569], [11.859, 7.401, 11.886], [9.174, 6.868, 3.57], [11.68, 10.689, 10.27], [3.213, 10.839, 9.351], [1.023, 4.653, 9.671], [2.029, 1.939, 11.486], [11.417, 4.24, 1.532], [9.85, 1.968, 10.566], [1.991, 7.74, 8.243], [7.874, 2.691, 1.42], [6.87, 6.003, 0.503], [8.155, 2.508, 7.34], [0.989, 7.833, 3.413], [10.97, 11.909, 1.679], [4.845, 1.561, 2.169], [2.485, 10.414, 5.358], [4.818, 5.98, 9.373], [3.76, 6.315, 5.497], [8.54, 11.177, 8.248], [5.458, 8.563, 3.088], [1.704, 1.784, 3.928], [5.471, 9.115, 7.14], [5.895, 10.902, 0.022], [7.923, 11.052, 4.291], [7.839, 6.195, 6.864], [0.266, 1.326, 7.577], [11.831, 4.918, 6.08], [5.71, 1.91, 10.013], [2.481, 10.664, 1.686], [9.633, 2.659, 4.286], [5.165, 0.729, 5.846], [6.325, 4.542, 4.005], [3.487, 3.301, 7.38], [10.737, 8.353, 7.3]], "O": [[5.309, 11.632, 9.767], [7.048, 10.501, 2.118], [3.166, 2.999, 2.588], [7.493, 7.614, 1.973], [1.536, 6.056, 4.794], [7.126, 6.802, 4.739], [1.12, 0.854, 1.463], [9.918, 11.813, 11.589], [0.1, 2.562, 10.217], [5.889, 10.038, 5.0], [0.555, 10.468, 3.129], [5.61, 6.753, 7.323], [0.199, 6.333, 7.922], [1.897, 6.817, 10.475], [10.489, 0.385, 8.782], [4.092, 8.336, 9.604], [11.055, 5.252, 11.035], [8.718, 4.568, 2.84], [2.082, 7.372, 1.228], [9.412, 6.769, 8.678], [5.808, 4.094, 1.595], [3.329, 8.452, 6.446], [7.469, 9.486, 11.03], [7.166, 6.318, 9.98], [11.225, 6.592, 2.105], [3.503, 0.113, 3.54], [3.682, 3.361, 9.914], [4.642, 6.295, 3.237], [7.89, 1.324, 9.374], [3.058, 9.045, 3.561], [7.509, 0.345, 6.377], [1.614, 0.407, 9.613], [7.639, 8.823, 7.954], [3.766, 0.335, 0.384], [5.644, 2.238, 7.63], [2.867, 1.586, 5.945], [6.438, 1.308, 0.281], [1.075, 3.507, 7.546], [4.603, 4.175, 5.491], [11.234, 9.53, 0.5], [11.769, 3.445, 3.776], [7.92, 4.119, 5.73], [3.097, 5.611, 7.842], [10.016, 0.34, 3.853], [9.692, 9.514, 3.422], [0.507, 0.023, 5.529], [2.069, 9.68, 11.258], [10.025, 6.585, 5.733], [0.292, 9.02, 5.43], [4.051, 11.079, 7.101], [10.171, 2.277, 1.308], [9.254, 3.906, 8.886], [6.859, 1.859, 3.556], [9.744, 10.336, 6.217], [10.466, 2.61, 6.355], [0.741, 9.647, 8.397], [1.507, 4.163, 0.383], [9.201, 7.269, 11.466], [4.425, 9.223, 0.904], [4.586, 6.394, 11.775], [9.893, 9.407, 9.379], [8.288, 4.225, 11.587]]}}, "structure_relaxed_by_dft": {"cubic_cell_side_angstrom": 11.94, "positions_angstrom": {"Hf": [[3.264, 8.041, 11.592], [9.245, 5.38, 10.205], [8.305, 8.186, 9.795], [11.138, 10.628, 4.755]], "La": [[8.925, 9.291, 1.026], [3.412, 5.112, 1.581], [11.878, 7.41, 11.912], [9.178, 6.867, 3.571], [11.705, 10.711, 10.278], [3.252, 10.849, 9.363], [1.024, 4.674, 9.69], [2.057, 1.947, 11.486], [11.44, 4.226, 1.491], [9.85, 1.966, 10.586], [1.997, 7.758, 8.259], [7.868, 2.701, 1.427], [6.876, 6.005, 0.524], [8.203, 2.492, 7.348], [0.968, 7.845, 3.428], [10.965, 11.915, 1.685], [4.832, 1.56, 2.158], [2.501, 10.44, 5.365], [4.825, 5.987, 9.389], [3.757, 6.346, 5.499], [8.55, 11.185, 8.278], [5.447, 8.573, 3.067], [1.687, 1.77, 3.929], [5.495, 9.136, 7.145], [5.921, 10.909, 0.031], [7.935, 11.019, 4.311], [7.858, 6.173, 6.87], [0.287, 1.326, 7.583], [11.83, 4.93, 6.1], [5.729, 1.888, 10.009], [2.46, 10.669, 1.657], [9.658, 2.668, 4.286], [5.197, 0.799, 5.843], [6.321, 4.532, 4.024], [3.483, 3.324, 7.386], [10.744, 8.368, 7.317]], "O": [[5.369, 11.606, 9.761], [7.077, 10.513, 2.124], [3.124, 2.974, 2.544], [7.5, 7.618, 1.979], [1.529, 6.063, 4.795], [7.146, 6.769, 4.752], [1.092, 0.827, 1.379], [9.923, 11.814, 11.596], [0.102, 2.561, 10.28], [5.908, 9.969, 4.972], [0.558, 10.531, 3.156], [5.62, 6.761, 7.334], [0.197, 6.354, 7.935], [1.891, 6.83, 10.494], [10.501, 0.399, 8.79], [4.09, 8.348, 9.626], [11.056, 5.26, 11.041], [8.677, 4.579, 2.841], [2.08, 7.403, 1.235], [9.412, 6.776, 8.693], [5.787, 4.084, 1.583], [3.336, 8.48, 6.467], [7.487, 9.491, 11.057], [7.171, 6.322, 10.006], [11.233, 6.575, 2.111], [3.496, 0.121, 3.517], [3.714, 3.377, 9.906], [4.643, 6.297, 3.241], [7.897, 1.329, 9.384], [3.043, 9.042, 3.565], [7.494, 0.322, 6.389], [1.654, 0.417, 9.57], [7.649, 8.859, 7.992], [3.772, 0.328, 0.34], [5.668, 2.286, 7.639], [2.868, 1.609, 5.93], [6.468, 1.299, 0.281], [1.079, 3.515, 7.558], [4.577, 4.191, 5.492], [11.277, 9.544, 0.525], [11.777, 3.44, 3.752], [7.935, 4.095, 5.739], [3.095, 5.625, 7.852], [10.015, 0.344, 3.87], [9.719, 9.516, 3.429], [0.509, 0.021, 5.562], [2.072, 9.693, 11.252], [10.035, 6.587, 5.734], [0.285, 9.032, 5.439], [4.08, 11.116, 7.087], [10.157, 2.276, 1.32], [9.233, 3.919, 8.892], [6.791, 1.859, 3.592], [9.747, 10.348, 6.23], [10.489, 2.622, 6.356], [0.719, 9.645, 8.411], [1.528, 4.198, 0.363], [9.211, 7.271, 11.484], [4.423, 9.241, 0.898], [4.59, 6.407, 11.791], [9.917, 9.407, 9.421], [8.278, 4.209, 11.593]]}}, "run_times": ["melt and quench on the learned potential PET-MAD-S 1.6 (with VASP's single points, to correct its pressure), 6 runs (102 atoms): 10,028 to 26,637 s each on 4 vCPUs (AMD EPYC, Intel Xeon).", "r²SCAN+rVV10 relaxation in VASP, 6 runs (102 atoms): 509 to 2,865 s each on 16 vCPUs (AMD EPYC, Intel Xeon).", "r²SCAN response to a field in VASP, 4 runs (102 atoms): 3,051 to 8,748 s each on 16 vCPUs (AMD EPYC, Intel Xeon).", "r²SCAN+rVV10 force constants in VASP, 4 runs (102 atoms): 1,231 to 3,562 s each on 16 vCPUs (AMD EPYC, Intel Xeon).", "r²SCAN+rVV10 elastic constants in VASP, 6 runs (102 atoms): 2,759 to 6,275 s each on 16 vCPUs (AMD EPYC, Intel Xeon).", "HSE06 levels in VASP, 4 runs (102 atoms): 638 to 1,429 s each on 16 vCPUs (AMD EPYC, Intel Xeon).", "r²SCAN optical spectrum in VASP, 4 runs (102 atoms): 1,620 to 2,307 s each on 16 vCPUs (AMD EPYC, Intel Xeon).", "r²SCAN response to a field in VASP (again, by damped steps, as the Born charges had missed their sum rule) (102 atoms): 3,422 s on 16 vCPUs (Intel Xeon)."]}